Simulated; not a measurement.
{"formula": "Tl6In3Br14", "space_group": "P3", "property": "band gap", "method": {"name": "HSE06, without phonons or spin–orbit coupling, but for the values that name the coupling", "program": "dft", "known_error": "We have no test on such magnets, and in our tests on 44 magnetic insulators of 3d metals HSE06 missed the measured gap by 0.7 eV on average."}, "notes": ["Whether the gap is direct is judged in the zone of the magnetic cell, which is twice as large as the crystal's primitive cell and folds its bands.", "That is with the moments along c, and is only an estimate, since a magnet's band edges may be other states in the two methods.", "The remaining notes are on the crystal's structure and ground state.", "r²SCAN+rVV10 can choose the wrong magnetic order, or give one to a crystal that really has none."], "caution": "The crystal's structure or ground state is in some doubt; see the notes after the results.", "structure": {"cell": {"a": 11.803, "c": 6.473}, "sites": [["Tl", "3d", 0.0154, 0.4617, 0], ["Tl", "3d", 0.3174, 0.2007, 0.5255], ["In", "1a", 0, 0, 0.0985], ["In", "1b", "1/3", "2/3", 0.5834], ["In", "1c", "2/3", "1/3", 0.2557], ["Br", "1a", 0, 0, 0.7088], ["Br", "1b", "1/3", "2/3", 0.195], ["Br", "3d", 0.0918, 0.232, 0.2252], ["Br", "3d", 0.1908, 0.7552, 0.7149], ["Br", "3d", 0.4263, 0.2454, 0.017], ["Br", "3d", 0.5165, 0.0921, 0.4936]], "relaxed_in": "r²SCAN+rVV10", "starting_structure": "a calculated one from the Alexandria database"}, "values": {"band_gap_eV": 0.89, "gap_type": "indirect", "least_direct_gap_eV": 0.93, "band_gap_with_spin_orbit_eV": 0.87, "sizes_of_the_largest_moments_within_atomic_spheres_μB": {"In": 0.33}}, "ground_state": {"method": "r²SCAN+rVV10", "program": "dft", "energy_above_hull_meV_per_atom": 45, "band_gap_eV": 0.46, "band_gap_with_spin_orbit_eV": 0.44, "magnetic_order": "antiferromagnetic"}, "notes_on_the_results": {"notes": ["The gap with spin–orbit coupling is HSE06's, less the 0.02 eV that the coupling takes from the gap in r²SCAN+rVV10 on this structure.", "The coupling changes the ground state's gap by at most a third, and on average narrows its direct gaps by under a third of the least one, so the bands are taken not to be inverted by it.", "The remaining notes are on the crystal's structure and ground state.", "The ground state's band edges weren't searched for again with spin–orbit coupling, so its gap with that may be too wide."]}, "run_times": {"this_property": ["HSE06 single point with band energies (46 atoms, 4 k-points, bands at 3 k-points, spin-polarised): 7.0 min on 32 vCPUs (Intel Xeon)."]}}